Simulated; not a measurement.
{"formula": "CsCeAuS3", "space_group": "P2_1/m", "property": "relaxed structure and formation energy", "method": {"name": "r²SCAN+rVV10", "program": "dft", "known_error": "On compounds with a large volume per atom in our tests, it missed measured formation enthalpies by 0.06 eV per atom and volumes by 1.7% on average. Its competing phases and elements may have used any of our builds. Put on one zero, their energies agreed within 0.13 meV per atom in nine of ten, but about one magnetic run in fifty ended in another state."}, "notes": ["The values with spin–orbit coupling rest on a further run, with no atom moved. All the others leave it out.", "The hull is built from a list of measured and predicted phases of these elements, in the same method. Most of those were relaxed by a learned potential and then loosely by DFT, which in a few left the potential's cell as it was.", "In our tests the cohesive energies of 22 transition metals missed by 0.4 eV per atom on average, and a compound carries its elements' errors in proportion.", "A label such as S1 counts that element's sites, in the structure's order.", "The formation energy is relative to bcc Cs, fcc Ce, fcc Au and orthorhombic S₈.", "r²SCAN leaves the 4f electron of trivalent Ce at the Fermi level, which can make an insulator a metal. A partly filled 4f shell has several states in r²SCAN, and a calculation can end in one that is up to 0.1 eV per atom above the lowest.", "With spin–orbit coupling a gap in r²SCAN+rVV10 is usually too narrow, so it needn't be nearer the real one than the gap without."], "caution": "Some of these results are doubtful; see the notes after them.", "structure": {"cell": {"a": 9.052, "b": 4.139, "c": 9.901, "beta": 111.98}, "sites": [["Cs", "2e", 0.2372, 0.25, 0.264], ["Au", "2e", 0.0316, 0.25, 0.6074], ["Ce", "2e", 0.6855, 0.25, 0.161], ["S", "2e", 0.1264, 0.25, 0.8672], ["S", "2e", 0.5272, 0.25, 0.8617], ["S", "2e", 0.7577, 0.25, 0.4431]], "relaxed_in": "r²SCAN+rVV10", "before_relaxation": {"source": "a guess, made by putting other elements into a known structure and scaling its cell", "space_group": "P2_1/m", "cell": {"a": 9.257, "b": 4.161, "c": 9.989, "beta": 111.73}, "sites": [["Cs", "2e", 0.2166, 0.25, 0.2539], ["Au", "2e", 0.0813, 0.25, 0.5944], ["Ce", "2e", 0.6843, 0.25, 0.1581], ["S", "2e", 0.1209, 0.25, 0.8653], ["S", "2e", 0.5305, 0.25, 0.8504], ["S", "2e", 0.7757, 0.25, 0.4553]]}}, "values": {"formation_energy_eV_per_atom": -1.43, "energy_above_hull_meV_per_atom": 71, "cohesive_energy_eV_per_atom": 4.46, "band_gap_eV": 0.75, "gap_is_direct": false, "least_direct_gap_eV": 0.78, "density_g_per_cm3": 5.47, "volume_Å3_per_atom": 28.67, "magnetic_order": "none", "formation_energy_with_spin_orbit_eV_per_atom": -1.429, "band_gap_with_spin_orbit_eV": 0.57, "least_direct_gap_with_spin_orbit_eV": 0.66, "dimensions_of_bonding": 3, "is_polar": false, "nearest_neighbours_Å": {"Au–S": 2.39, "Ce–S": 2.62, "Cs–S": 3.52}, "neighbours": {"Cs": "8 S (7 at 3.52 to 3.69 and 1 at 4.37 Å), 2 Au at 3.76 Å and 2 Cs at 4.14 Å", "Au": "4 S (1 at 2.39, 1 at 2.40 and 2 at 2.98 Å, the nearest two 126° apart), 2 Au at 2.87 Å and 2 Ce at 3.42 Å", "Ce": "6 S at 2.62 to 2.78 Å and 2 Au at 3.42 Å [CeS₆ octahedron, angles 81 to 101°]", "S1": "1 Au at 2.39 Å, 2 Ce at 2.76 Å and 3 Cs (1 at 3.67 and 2 at 3.69 Å)", "S2": "3 Ce (1 at 2.77 and 2 at 2.78 Å) and 2 Cs at 3.52 Å", "S3": "3 Au (1 at 2.40 and 2 at 2.98 Å), 1 Ce at 2.62 Å and 3 Cs (2 at 3.55 and 1 at 4.37 Å)"}, "lowest_mixture_of_other_formulas": [{"formula": "Ce3S5", "space_group": "Pnma", "share_of_atoms": 0.308, "formation_energy_eV_per_atom": -2.321, "structure_is_by_analogy": true}, {"formula": "CsAuS", "space_group": "Cmcm", "share_of_atoms": 0.269, "formation_energy_eV_per_atom": -0.89, "structure_is_from": "the Materials Project"}, {"formula": "CsCe2S6", "space_group": "Amm2", "share_of_atoms": 0.231, "formation_energy_eV_per_atom": -1.72, "structure_is_by_analogy": true}, {"formula": "Cs4Au6S5", "space_group": "P31m", "share_of_atoms": 0.192, "formation_energy_eV_per_atom": -0.742, "structure_is_from": "the Materials Project"}], "energy_above_that_mixture_meV_per_atom": 63}, "notes_on_the_results": {"notes": ["DFT reaches this structure both by itself and after a learned potential has taken the relaxation's first steps. No distortion of lower symmetry was looked for, except any that an order of spins or orbitals brings, so the crystal may be unstable against one.", "The crystal's relaxation moved far from the starting structure.", "Through its 4 S, Au shares edges with 2 Au and 2 Ce, and corners with 2 Au (Au–S–Au 88°) and 1 Ce. Through its 6 S, Ce shares edges with 2 Au and 4 Ce, and a corner with 1 Au. That count leaves out Cs.", "The crystal lies 71 meV per atom above another structure of this formula, one from Alexandria in space group Cmcm. That structure has a formation energy of −1.502 eV per atom and 27.2 Å³ per atom, and is listed with 12 atoms in its primitive cell. On its own mesh of k-points, that structure's gap is 0.9 eV in r²SCAN+rVV10 (a full calculation, which looks between those k-points, may find it up to 1 eV narrower, or closed).", "No moments survive from a start with parallel spins. The first, coarse run had moments, which died in the relaxation.", "The band gap is indirect, from Γ to a point near k = (0.5, 0.44, −0.5). The least direct gap lies at a point near k = (0.21, 0, 0.18). Here k is in the reciprocal axes of the conventional cell.", "At its size, the gap in r²SCAN+rVV10 is typically 20 to 40% too narrow, by our tests, and can be under half the real one.", "Its Ce comes out tetravalent, with no moment, which is doubtful in a compound without N, O, F or Cl: in our tests Ce was trivalent in all 30 such compounds that had a gap and a measured structure, though most of their formulas ask for that. So the real crystal, if it exists, may have moments on Ce, and then a narrower gap or none, whatever the method's usual error."]}, "run_times": {"relaxation_and_ground_state": ["The learned potential PET-MAD, first guess at the structure, which DFT may not use (12 atoms): 10 s on 4 vCPUs (Intel Xeon).", "r²SCAN+rVV10 single point, 3 runs (12 atoms): from 18 s (36 k-points) to 39 s (32 k-points, spin-polarised) on 4 vCPUs (Intel Xeon), summing to 95 s.", "r²SCAN+rVV10 single point, 4 runs (12 atoms): from 11 s to 26 s (both of those: 128 k-points) on 16 vCPUs (Intel Xeon), summing to 65 s.", "r²SCAN+rVV10 relaxation, 5 runs (12 atoms): from 13 s (60 k-points, 11 steps) to 83 s (120 k-points, spin-polarised, 14 steps) on 16 vCPUs, summing to 4.6 min.", "r²SCAN+rVV10 single point with band energies, 2 runs (12 atoms, 72 k-points): 21 s (bands at 133 k-points) and 21 s (bands at 56 k-points) on 16 vCPUs (Intel Xeon).", "r²SCAN+rVV10+SOC single point with band energies, 2 runs (12 atoms, 36 k-points): 7 s (bands at 16 k-points) and 8 s (with a search for the band edges over many further k-points) on 16 vCPUs (AMD EPYC).", "Together these used 1.9 vCPU-hours."]}}